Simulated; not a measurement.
{"material": "Na(110) on N-ended Ti₃AlN(001) (antiperovskite structure)", "family": "metal films on conducting carbides and nitrides", "design": {"metal": "Na(110)", "substrate": "Ti3AlN(001):N"}, "interface": "Na(110) on N-ended Ti₃AlN(001) (antiperovskite structure)", "metal_structure": "bcc", "model": "A clean film on a clean face, at 0 K. It is strained to a common cell with at least six of its atoms to a layer, and never to a smaller one or a multiple of that, even where the two lattices match, so it usually meets the face at many different sites. The work of adhesion is the work to part them, or twice the metal's surface energy if that is less. The contact angle follows from it by the Young–Dupré equation.", "method": "r²SCAN+rVV10 with PAW at 450 eV, in the DFT code. The learned potential PET-MAD searched for the face's reconstruction and the film's placing, and DFT relaxed the lowest that it found, with the ceramic's lower half held and the film's outer layers rigid. There is no dipole correction. Each material's crystal and surface energy, and an insulator's band edges, were calculated once beforehand, and aren't among this design's timed runs.", "check_against_measurements": {"summary": "The work of adhesion was compared with published wetting, mostly read at second hand (Samsonov 1980, Xiao 1996, Nicholas 1998, Frage 2002, and others). Nearly all is of liquid drops, whose works were divided by 0.78, the median ratio of the liquids' measured tensions to the calculated surface energies. Only six pairs on these crystals were scored, too few for a verdict. Changes between Ag, Cu, Co and Ni on TiN were 0.89 J/m² off, against 1.68 for predicting none. The one change of substrate was 2.7 J/m² off, against a single doubtful angle for Co on ZrN, so the least change is supported only for a change of metal. On TiN and TiC, Ag, Cu, Co and Sn came out 0.5 to 1.2 J/m² too high. Pairs that reacted in the laboratory or were disputed were left out, though some are allowed here, such as Co on TiC. The angle was not scored, and the height is unchecked. Those six are all on the rock salt structure. Two that were found later, Cu on Mo₂C and Ag on Ti₂SnC, were missed by 0.1 and 0.2 J/m². The second was calculated to wet fully, so its value is just twice silver's surface energy. The other structures are unchecked, as are films of Sb, Bi and compounds.", "properties": {"work of adhesion": {"bar": "missed, with an error in a change of 1.30 J/m² where at most 0.45 was allowed, on 4 independent changes where 8 were needed", "least_change_taken_as_resolved": "1.5 J/m²"}}}, "warnings": ["This face's ending names its highest atoms, or an ionic crystal's highest cation, which needn't make up its whole outer plane."], "work_of_adhesion_J_per_m2": 0.53, "work_to_part_J_per_m2": 0.87, "work_to_part_before_sides_relax_J_per_m2": 0.9, "work_to_part_by_PET_MAD_J_per_m2": 0.73, "given_back_as_sides_relax_J_per_m2": {"film": 0.02, "ceramic": 0.0}, "contact_angle_degrees": 0, "metal_surface_energy_J_per_m2": 0.26, "ceramic_surface_energy_mean_of_both_faces_J_per_m2": 2.02, "first_layer_above_highest_ceramic_atom_angstrom": 2.54, "first_layer_to_nearest_ceramic_atom": {"Na–Ti": {"least_angstrom": 3.21, "mean_angstrom": 3.35, "film_atoms": 7, "film_atoms_near_the_least": 6, "near_means_within_angstrom": 0.35}, "Na–Al": {"least_angstrom": 4.86, "mean_angstrom": 5.11, "film_atoms": 7, "film_atoms_near_the_least": 5, "near_means_within_angstrom": 0.35}, "Na–N": {"least_angstrom": 2.44, "mean_angstrom": 2.96, "film_atoms": 7, "film_atoms_near_the_least": 4, "near_means_within_angstrom": 0.35}}, "in_the_top_angstrom_of_a_cell_of_the_bare_face": "1 N and 2 Ti", "area_angstrom2": 84.2, "film_principal_strains": [-0.0149, -0.0248], "angle_as_laid_between_film_shortest_in_plane_bond_and_face_shortest_repeat_degrees": 9.5, "k_mesh": [5, 2, 1], "crystals": ["Ti₃AlN is indexed in Pm-3m, with a = 4.105 Å, as DFT relaxed it. It started from the Materials Project's entry mp-10675, which PET-MAD relaxed first."], "structure_relaxed_by_PET_MAD": {"cell_angstrom": [[4.105, 4.105, 0.0], [-8.209, 12.314, 0.0], [0.0, 0.0, 28.914]], "elements": ["Ti", "Ti", "Ti", "Ti", "Ti", "Al", "Al", "Al", "Al", "Al", "Ti", "Ti", "Ti", "Ti", "Ti", "Ti", "Ti", "Ti", "Ti", "Ti", "N", "N", "N", "N", "N", "Ti", "Ti", "Ti", "Ti", "Ti", "Al", "Al", "Al", "Al", "Al", "Ti", "Ti", "Ti", "Ti", "Ti", "Ti", "Ti", "Ti", "Ti", "Ti", "N", "N", "N", "N", "N", "Na", "Na", "Na", "Na", "Na", "Na", "Na", "Na", "Na", "Na", "Na", "Na", "Na", "Na", "Na", "Na", "Na", "Na", "Na", "Na", "Na", "Na", "Na", "Na", "Na", "Na", "Na", "Na"], "positions_angstrom": [[-2.052, 10.262, 5.5], [-6.157, 10.262, 5.5], [2.052, 2.053, 5.5], [2.052, 6.157, 5.5], [-2.052, 6.157, 5.5], [-4.104, 8.21, 5.521], [-4.104, 12.315, 5.521], [0.0, 0.001, 5.521], [0.0, 4.105, 5.521], [0.0, 8.21, 5.521], [-2.052, 8.209, 7.528], [-2.052, 12.314, 7.528], [-6.157, 12.314, 7.528], [2.052, 4.105, 7.528], [-2.052, 4.105, 7.528], [-4.105, 10.262, 7.528], [-4.105, 14.366, 7.528], [-0.0, 2.052, 7.528], [0.0, 6.157, 7.528], [-4.105, 6.157, 7.528], [-2.052, 10.262, 7.528], [-6.157, 10.262, 7.528], [2.052, 2.052, 7.528], [2.052, 6.157, 7.528], [-2.052, 6.157, 7.528], [-2.037, 10.258, 9.604], [-6.151, 10.267, 9.596], [2.055, 2.059, 9.596], [2.047, 6.173, 9.605], [-2.049, 6.162, 9.607], [-4.095, 8.21, 9.619], [-4.097, 12.318, 9.61], [0.002, 0.008, 9.61], [-0.0, 4.115, 9.62], [0.005, 8.215, 9.631], [-2.045, 8.22, 11.533], [-2.043, 12.329, 11.493], [-6.15, 12.319, 11.483], [2.055, 4.1, 11.492], [-2.046, 4.103, 11.534], [-4.106, 10.265, 11.494], [-4.096, 14.374, 11.486], [0.017, 2.059, 11.496], [0.013, 6.162, 11.533], [-4.105, 6.162, 11.538], [-2.062, 10.285, 11.836], [-6.156, 10.276, 11.824], [-6.139, 14.365, 11.823], [2.077, 6.147, 11.842], [-2.044, 6.165, 11.841], [1.445, 15.02, 14.324], [-2.205, 14.552, 14.272], [-1.852, 18.296, 14.27], [-5.445, 17.792, 14.334], [-4.651, 21.125, 14.478], [-8.162, 20.523, 14.43], [0.666, 11.707, 14.488], [-1.197, 9.877, 17.491], [-0.619, 13.407, 17.433], [-0.042, 16.904, 17.279], [-3.578, 16.34, 17.294], [-2.969, 19.866, 17.445], [-6.496, 19.284, 17.489], [-5.896, 22.788, 17.504], [1.534, 15.57, 20.437], [-1.985, 14.983, 20.437], [-1.398, 18.502, 20.437], [-4.917, 17.915, 20.437], [-4.33, 21.434, 20.437], [-7.848, 20.847, 20.437], [0.947, 12.052, 20.437], [-1.105, 9.999, 23.414], [-0.519, 13.517, 23.414], [0.068, 17.036, 23.414], [-3.451, 16.449, 23.414], [-2.864, 19.968, 23.414], [-6.382, 19.381, 23.414], [-5.796, 22.9, 23.414]]}, "structure_relaxed_by_DFT": {"cell_angstrom": [[4.105, 4.105, 0.0], [-8.209, 12.314, 0.0], [0.0, 0.0, 28.914]], "elements": ["Ti", "Ti", "Ti", "Ti", "Ti", "Al", "Al", "Al", "Al", "Al", "Ti", "Ti", "Ti", "Ti", "Ti", "Ti", "Ti", "Ti", "Ti", "Ti", "N", "N", "N", "N", "N", "Ti", "Ti", "Ti", "Ti", "Ti", "Al", "Al", "Al", "Al", "Al", "Ti", "Ti", "Ti", "Ti", "Ti", "Ti", "Ti", "Ti", "Ti", "Ti", "N", "N", "N", "N", "N", "Na", "Na", "Na", "Na", "Na", "Na", "Na", "Na", "Na", "Na", "Na", "Na", "Na", "Na", "Na", "Na", "Na", "Na", "Na", "Na", "Na", "Na", "Na", "Na", "Na", "Na", "Na", "Na"], "positions_angstrom": [[-2.052, 10.262, 5.5], [-6.157, 10.262, 5.5], [2.052, 2.053, 5.5], [2.052, 6.157, 5.5], [-2.052, 6.157, 5.5], [-4.104, 8.21, 5.521], [-4.104, 12.315, 5.521], [0.0, 0.001, 5.521], [0.0, 4.105, 5.521], [0.0, 8.21, 5.521], [-2.052, 8.209, 7.528], [-2.052, 12.314, 7.528], [-6.157, 12.314, 7.528], [2.052, 4.105, 7.528], [-2.052, 4.105, 7.528], [-4.105, 10.262, 7.528], [-4.105, 14.366, 7.528], [0.0, 2.052, 7.528], [0.0, 6.157, 7.528], [-4.105, 6.157, 7.528], [-2.052, 10.262, 7.528], [-6.157, 10.262, 7.528], [2.052, 2.052, 7.528], [2.052, 6.157, 7.528], [-2.052, 6.157, 7.528], [-2.036, 10.248, 9.576], [-6.151, 10.258, 9.566], [2.05, 2.056, 9.566], [2.038, 6.173, 9.577], [-2.05, 6.155, 9.582], [-4.095, 8.202, 9.587], [-4.1, 12.311, 9.575], [-0.001, 0.002, 9.574], [-0.006, 4.112, 9.588], [0.002, 8.208, 9.601], [-2.046, 8.211, 11.489], [-2.043, 12.321, 11.434], [-6.155, 12.315, 11.424], [2.05, 4.098, 11.434], [-2.05, 4.101, 11.498], [-4.107, 10.257, 11.435], [-4.1, 14.367, 11.424], [0.012, 2.057, 11.431], [0.006, 6.159, 11.497], [-4.104, 6.154, 11.491], [-2.064, 10.277, 11.791], [-6.159, 10.269, 11.771], [-6.146, 14.36, 11.772], [2.073, 6.141, 11.793], [-2.05, 6.158, 11.801], [1.491, 14.961, 14.238], [-2.162, 14.517, 14.206], [-1.864, 18.324, 14.208], [-5.525, 17.874, 14.238], [-4.692, 21.157, 14.514], [-8.165, 20.527, 14.466], [0.682, 11.672, 14.484], [-1.208, 9.879, 17.445], [-0.626, 13.399, 17.394], [-0.037, 16.887, 17.214], [-3.59, 16.334, 17.214], [-2.969, 19.845, 17.406], [-6.495, 19.266, 17.448], [-5.902, 22.786, 17.48], [1.529, 15.564, 20.426], [-1.99, 14.978, 20.426], [-1.403, 18.496, 20.426], [-4.922, 17.91, 20.426], [-4.335, 21.428, 20.426], [-7.854, 20.842, 20.426], [0.942, 12.046, 20.426], [-1.11, 9.994, 23.402], [-0.524, 13.512, 23.402], [0.063, 17.03, 23.402], [-3.456, 16.444, 23.402], [-2.869, 19.962, 23.402], [-6.388, 19.376, 23.402], [-5.801, 22.894, 23.402]]}, "work_of_adhesion_is_capped": "The calculated work to part is larger than the metal's own work of cohesion, so the work of adhesion is the latter. The work to part is the interface's, and a margin of under about 0.1 J/m² doesn't settle which would break first.", "run_times": ["search of a film's placings with PET-MAD (78 atoms): 48 s on 16 vCPUs (Intel Xeon).", "r²SCAN+rVV10 relaxation of a slab, 5 runs (28 to 78 atoms): 34 to 140 s each on 16 vCPUs (AMD EPYC, Intel Xeon)."]}